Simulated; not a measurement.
{"formula": "C26H18Mn4N20O10", "space_group": "P-1", "property": "magnetic ground state among collinear orders", "method": {"name": "r²SCAN+rVV10", "program": "dft", "known_error": "On metals of V to Ni other than oxides and halides in our tests, it told rightly whether a magnet has a net moment or is an antiferromagnet in 82 of 96, made strong magnets' net moments 14% too large on average, and gave moments to 13 of 22 that have no magnetic order. Its competing phases and elements may have used any of our builds. Put on one zero, their energies agreed within 0.13 meV per atom in nine of ten, but about one magnetic run in fifty ended in another state."}, "notes": ["The formula unit of a net moment is Mn₂C₁₃O₅N₁₀H₉.", "The moments are spins alone, and a site's is that within a sphere whose radius is about 0.4 of its atom's shortest bond.", "A label such as Mn1 counts that element's sites, in the structure's order.", "Moments that are too large can reverse the polarisation's sign, as they do in iron.", "r²SCAN makes azides too stable beside N₂. So an azide can seem stable though the real one would release energy by giving off N₂.", "In our tests, without rVV10, r²SCAN made most magnetic metals' net moments too large, a few by over half. A weak moment can be several times too large, and even a large one may not be real.", "Without a U, r²SCAN+rVV10 can turn an insulating salt or complex with moments into a metal."], "caution": "Some of these results are doubtful; see the notes after them.", "structure": {"cell": {"a": 8.005, "b": 10.018, "c": 10.733, "alpha": 102.69, "beta": 97.82, "gamma": 104.32}, "sites": [["Mn", "1a", 0, 0, 0], ["Mn", "1e", 0.5, 0.5, 0], ["Mn", "2i", 0.1559, 0.6728, 0.8654], ["C", "2i", 0.0328, 0.8218, 0.421], ["C", "2i", 0.0643, 0.9601, 0.5021], ["C", "2i", 0.1171, 0.2134, 0.2719], ["C", "2i", 0.1563, 0.7488, 0.4279], ["C", "2i", 0.2285, 0.0183, 0.5879], ["C", "2i", 0.2655, 0.3731, 0.4953], ["C", "2i", 0.2701, 0.2723, 0.3849], ["C", "2i", 0.35, 0.944, 0.5888], ["C", "2i", 0.3849, 0.5144, 0.7269], ["C", "2i", 0.4002, 0.4146, 0.6053], ["C", "2i", 0.4138, 0.2182, 0.3816], ["C", "2i", 0.4527, 0.7411, 0.5085], ["C", "2i", 0.4589, 0.6436, 0.3958], ["O", "2i", -0.0129, 0.2619, 0.2764], ["O", "2i", 0.1293, 0.1131, 0.1819], ["O", "2i", 0.2406, 0.5444, 0.7234], ["O", "2i", 0.3914, 0.8489, 0.8722], ["O", "2i", 0.4879, 0.4411, 0.1764], ["N", "2i", 0.0894, 0.4974, 0.1525], ["N", "2i", 0.0947, 0.8229, 0.0295], ["N", "2i", 0.1794, 0.5375, 0.0841], ["N", "2i", 0.1987, 0.8461, 0.1294], ["N", "2i", 0.2615, 0.083, 0.9421], ["N", "2i", 0.2737, 0.5819, 0.0171], ["N", "2i", 0.2904, 0.1905, 0.9096], ["N", "2i", 0.2991, 0.8647, 0.2234], ["N", "2i", 0.3152, 0.8097, 0.5099], ["N", "2i", 0.3175, 0.296, 0.8769], ["H", "2i", 0.0879, 0.2324, 0.6503], ["H", "2i", 0.1321, 0.6417, 0.3674], ["H", "2i", 0.1548, 0.4167, 0.4974], ["H", "2i", 0.267, 0.1248, 0.6529], ["H", "2i", 0.3597, 0.6144, 0.3078], ["H", "2i", 0.361, 0.9393, 0.8946], ["H", "2i", 0.4175, 0.1448, 0.2926], ["H", "2i", 0.4794, 0.9909, 0.6499], ["H", "2i", 0.5083, 0.8644, 0.923]], "relaxed_in": "r²SCAN+rVV10", "starting_structure": "a measured one from the Crystallography Open Database"}, "values": {"magnetic_order": "ferrimagnetic", "kind_of_order_is_decided_in_this_method": false, "net_moment_μB_per_formula_unit": 0.31, "magnetisation_T": 0.009, "site_moments_μB": {"Mn1": -3.81, "Mn2": 4.05, "Mn3": [4.07, -4.07], "N1": [0.04, 0.0]}, "spin_polarisation_at_fermi_level_percent": -22, "list_of_orders": [{"order": "spins opposed in all of the Mn1–Mn3 pairs at 3.85 Å, all of the Mn2–Mn3 pairs at 3.89 Å, all of the Mn3–Mn3 pairs at 5.39 Å and none at 7.62 Å", "energy_meV_per_magnetic_atom": -17.5}, {"order": "the ground state's order (spins opposed in half of the Mn1–Mn3 pairs at 3.85 Å, half of the Mn2–Mn3 pairs at 3.89 Å, all of the Mn3–Mn3 pairs at 5.39 Å and all at 7.62 Å)", "energy_meV_per_magnetic_atom": -17.3}, {"order": "spins opposed in all of the Mn1–Mn3 pairs at 3.85 Å, all of the Mn2–Mn3 pairs at 3.89 Å, all of the Mn3–Mn3 pairs at 5.39 Å and all at 7.62 Å", "energy_meV_per_magnetic_atom": -17.0}, {"order": "parallel spins", "energy_meV_per_magnetic_atom": 0}]}, "ground_state": {"method": "r²SCAN+rVV10", "program": "dft", "energy_above_hull_meV_per_atom": 299}, "notes_on_the_results": {"notes": ["By their coarse meshes of k-points, the list's energies can be several meV off.", "The polarisation is averaged over about 0.1 eV, and is negative since it favours the minority spin.", "The magnetic order is undecided, since the lowest states are too close to rank with confidence. One of them has opposed spins and no net moment, and the values are for another. Spins are opposed in half of the Mn1–Mn3 pairs at 3.85 Å and in half of the Mn2–Mn3 pairs at 3.88 Å.", "This is the lowest state found from 18 collinear starts. The list's distances and energies, per Mn, are from rougher runs with fewer k-points, on the structure relaxed from parallel spins. With the two compared states relaxed and with the full k-points, this state lies 18.6 meV per Mn below parallel spins. The order that is lowest in the list ends 0.6 meV per Mn above this one. The list leaves out further states, from −17.0 up.", "The ground state's Fermi level lies about 0.7 eV above a gap of about 0.7 eV, with 8 electrons between them for every 78 atoms, and about 0.3 eV below a gap of about 1.1 eV, with 2 holes between them for every 78 atoms. The minority spin has a gap of 0.07 eV, with the Fermi level within 0.05 eV of its lower edge."]}}